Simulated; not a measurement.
{"formula": "BaMnRuAs2", "space_group": "I-4m2", "property": "magnetic ground state among collinear orders", "method": {"name": "r²SCAN", "program": "dft", "known_error": "On metals of V to Ni other than oxides and halides in our tests, it told rightly whether a magnet has a net moment or is an antiferromagnet in 82 of 96, made strong magnets' net moments 14% too large on average, and gave moments to 13 of 22 that have no magnetic order. Its competing phases and elements may have used any of our builds. Put on one zero, their energies agreed within 0.13 meV per atom in nine of ten, but about one magnetic run in fifty ended in another state."}, "notes": ["The moments are spins alone, and a site's is that within a sphere whose radius is about 0.4 of its atom's shortest bond.", "The polarisation is averaged over about 0.1 eV.", "Moments that are too large can reverse the polarisation's sign, as they do in iron.", "In our tests r²SCAN made most magnetic metals' net moments too large, a few by over half. A weak moment can be several times too large, and even a large one may not be real."], "caution": "Some of these results are doubtful; see the notes after them.", "values": {"magnetic_order": "ferromagnetic", "kind_of_order_is_decided_in_this_method": false, "net_moment_μB_per_formula_unit": 2.58, "magnetisation_T": 0.28, "site_moments_μB": {"Mn": 3.3, "Ru": -0.42, "As": -0.09}, "spin_polarisation_at_fermi_level_percent": 7, "list_of_orders": [{"order": "parallel spins", "energy_meV_per_magnetic_atom": 0}, {"order": "spins opposed in none of the Mn–Mn pairs at 4.00 Å and all at 7.29 Å", "energy_meV_per_magnetic_atom": 4.5}, {"order": "spins opposed in 1/4 of the Mn–Mn pairs at 4.00 Å and 1/4 at 7.29 Å", "energy_meV_per_magnetic_atom": 6.0}, {"order": "spins opposed in half of the Mn–Mn pairs at 4.00 Å and half at 7.29 Å", "energy_meV_per_magnetic_atom": 18.8}, {"order": "spins opposed in all of the Mn–Mn pairs at 4.00 Å and half at 7.29 Å", "energy_meV_per_magnetic_atom": 154}]}, "structure": {"cell": {"a": 3.999, "c": 13.432}, "sites": [["Ba", "2a", 0, 0, 0], ["Mn", "2c", 0, 0.5, 0.25], ["Ru", "2d", 0, 0.5, 0.75], ["As", "4e", 0, 0, 0.3571]], "relaxed_in": "r²SCAN", "starting_structure": "a calculated one from the Open Quantum Materials Database"}, "ground_state": {"method": "r²SCAN", "program": "dft", "energy_above_hull_meV_per_atom": 119}, "notes_on_the_results": {"notes": ["By their coarse meshes of k-points, the list's energies can be several meV off.", "The magnetic order is undecided, since the lowest states are too close to rank with confidence. One of them has opposed spins and no net moment, and the values are for another. The opposed moments on Ru are too small to count in the order's name, and over 0.5 μB they would make it ferrimagnetic.", "This is the lowest state found from six collinear starts. The list's distances and energies, per Mn, are from rougher runs with fewer k-points, on the structure relaxed from parallel spins. With the two compared states relaxed and with the full k-points, the best other state of short period (spins opposed in half of the pairs at 4.00 Å and half at 7.29 Å) lies 1.3 meV per Mn higher. An order that turns over less often, as with two layers up and two down, or unevenly, as with one spin in four, lies closer to parallel spins, at +0.8 meV per Mn with the full k-points, but isn't counted as the best other state.", "The best other state, which lay at +18.8 meV per Mn in the rougher runs, has relaxed into a structure that differs from the ground state's by a strain of up to 1.7% and shifts of up to 0.02 Å. A start with parallel spins that is relaxed from there reaches no clearly lower form."]}}